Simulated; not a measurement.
{"material": "amorphous Si₃₄Ti₇Te₅₉ oxide", "nominal_atomic_percent": {"O": 66.67, "Si": 11.33, "Te": 19.67, "Ti": 2.33}, "how_its_cells_were_made": "The learned potential PET-MAD-S 1.6 cooled 6 melts of about 100 atoms (starting temperature 3500 to 3900 K) at 77 to 85 K/ps, with its pressure corrected to DFT's, to 45% of their starting temperature, and then to 300 K in a few ps. VASP, in r²SCAN+rVV10 without spin, then relaxed each glass's atoms and volume at 0 K. Springs kept the hot anions from pairing. So fast a quench leaves more disorder than a real glass has, and the composition may really crystallise or unmix.", "cell": "Number 5 of 6. One cell's values scatter about the glass's.", "atoms_in_the_cell": {"O": 66, "Si": 11, "Te": 19, "Ti": 3}, "structure": {"method": "A learned potential's quench, last relaxed in r²SCAN+rVV10 by our DFT code.", "cubic_cell_side_angstrom": 11.532, "positions_angstrom": {"O": [[1.76, 0.82, 2.95], [6.36, 2.78, 8.83], [0.16, 9.13, 10.26], [3.86, 1.35, 1.34], [3.29, 2.44, 9.31], [0.54, 10.1, 7.59], [6.98, 1.16, 6.57], [10.55, 4.91, 9.21], [3.47, 1.16, 4.86], [6.77, 6.88, 2.56], [2.19, 7.79, 4.17], [11.16, 7.24, 3.79], [0.93, 6.17, 5.87], [4.46, 1.82, 7.23], [7.47, 10.27, 4.96], [3.77, 6.92, 6.16], [1.52, 5.68, 8.5], [4.88, 8.47, 4.16], [1.07, 0.07, 5.42], [2.79, 6.32, 10.84], [9.04, 0.46, 0.26], [1.95, 8.31, 8.69], [8.83, 10.58, 7.43], [6.41, 0.42, 0.99], [3.74, 5.62, 1.93], [3.68, 4.76, 4.47], [8.96, 8.56, 3.44], [6.24, 0.91, 4.07], [5.91, 3.51, 0.26], [5.0, 0.9, 10.47], [8.87, 1.01, 4.83], [1.78, 0.93, 7.8], [8.7, 3.44, 10.9], [8.65, 8.35, 9.29], [8.06, 5.89, 10.48], [6.51, 11.23, 8.78], [7.02, 3.51, 5.53], [10.88, 8.76, 1.34], [6.49, 4.1, 2.93], [10.93, 7.8, 8.12], [7.15, 8.23, 0.03], [10.78, 0.8, 7.25], [4.06, 8.62, 10.09], [5.55, 6.16, 0.11], [9.98, 5.95, 6.74], [4.46, 4.54, 6.95], [10.24, 4.59, 2.05], [4.59, 4.84, 9.58], [6.77, 8.78, 7.28], [5.14, 10.86, 6.25], [5.94, 5.88, 5.16], [8.7, 1.44, 8.64], [9.34, 3.52, 4.39], [6.55, 9.38, 2.45], [10.34, 11.17, 9.6], [7.85, 6.35, 8.02], [11.48, 11.18, 0.48], [1.35, 1.97, 0.65], [8.3, 11.43, 2.68], [2.89, 10.24, 4.03], [8.0, 2.38, 1.72], [4.36, 10.41, 0.58], [2.43, 11.14, 10.21], [1.44, 5.42, 3.34], [10.6, 1.77, 2.16], [2.61, 3.29, 2.54]], "Si": [[0.68, 0.07, 6.98], [4.42, 5.53, 5.69], [2.42, 1.83, 1.88], [4.88, 0.44, 0.49], [2.31, 0.17, 4.34], [7.65, 0.14, 4.13], [0.45, 8.89, 8.66], [7.92, 0.79, 1.4], [1.05, 6.66, 4.34], [9.63, 0.16, 8.25], [2.93, 4.79, 3.05]], "Te": [[9.1, 7.69, 7.38], [3.42, 8.77, 5.27], [9.97, 7.46, 2.32], [8.42, 2.31, 6.13], [7.37, 4.96, 4.31], [8.72, 4.47, 9.3], [11.01, 1.51, 0.32], [2.88, 9.61, 11.18], [7.5, 4.08, 1.05], [10.21, 9.97, 11.18], [5.73, 7.88, 1.31], [0.1, 5.13, 7.34], [10.86, 3.4, 3.26], [4.14, 4.86, 0.01], [6.98, 1.24, 9.76], [7.04, 7.37, 9.71], [6.98, 8.47, 4.06], [3.49, 0.66, 8.65], [3.12, 6.82, 9.03]], "Ti": [[5.14, 0.97, 5.62], [4.65, 3.41, 8.37], [6.92, 10.47, 7.07]]}}, "density": {"method": "The volume that VASP's r²SCAN+rVV10 gave after the learned potential's quench.", "known_error": "It was 4% from the measured density (root mean square) in 45 oxide glasses and dense films.", "g_per_cm3": 4.26}, "thermal_conductivity": {"method": "Calculated by the harmonic theory of Allen and Feldman, in r²SCAN+rVV10 without spin, by our plane-wave PAW DFT code. That relaxed the cell's atoms again at its volume, to 0.003 eV/Å, and found its force constants by perturbation theory, at 500 eV and Γ. They were interpolated to 4×4×4 wavevectors, with the long-ranged forces of the Born charges. A mode's diffusivity sums its couplings to the others by the heat flux, and we gave that sum's delta function a Gaussian's standard deviation of 1.2 meV, which is four spacings of the lower half of the modes. The modes have Bose–Einstein statistics, and the structure is frozen at every temperature. Anharmonicity, the long free paths of sound waves, any electrons' heat and a film's interfaces are left out.", "known_error": "It usually reads low, and it failed its check on films. For about 55 bulk oxide glasses at room temperature, it gave a median 0.8 of the measured value, and 0.65 to 1.1 for eight in ten. About a quarter of those were measured as diffusivities, which we multiplied by our own heat capacities. For 19 oxide and nitride films the median was 0.8 too, but that range was 0.5 to 1.6, and it predicted the changes between one laboratory's films no better than assuming none. In–Zn and In–Ga–Zn oxides read 0.45 to 0.75, and no oxide of Hf or Zr could be checked. Other temperatures are nearly unchecked, and the cold values can be much lower still, as Si₃N₄'s was at 100 K.", "at_300_k_w_per_m_k": 0.57, "along_x_y_and_z_at_300_k_w_per_m_k": [0.553, 0.542, 0.615], "by_temperature_w_per_m_k": {"100 K": 0.316, "150 K": 0.416, "200 K": 0.486, "250 K": 0.535, "300 K": 0.57, "400 K": 0.617, "500 K": 0.644, "600 K": 0.662}}, "dielectric_response": {"method": "Perturbation theory in r²SCAN+rVV10 by our DFT code, on a shifted 2×2×2 mesh, with the ions' part from the harmonic modes at Γ. One soft mode can dominate that part in a cell.", "known_error": "These weren't themselves checked against measurements. In 356 oxide cells both constants were a median 2% above those of a method in VASP, whose static constant erred by about 25% against measured oxides. That one was 1.6 to 1.8 times too high for five of nine films with much La or Zr, and only 0.4 to 0.6 of the four highest measured constants, those of Nb₂O₅, SrTa₂O₆, LaLuO₃ and a bismuth borate.", "electronic_dielectric_constant": 3.57, "static_dielectric_constant": 14.5, "mean_born_charges_e": {"O": -2.02, "Si": 3.75, "Te": 4.13, "Ti": 4.48}}, "run_times": ["r²SCAN+rVV10 relaxation, perturbation theory with a field and Allen–Feldman sums in our DFT code (99 atoms): 592 s on 16 vCPUs (AMD EPYC)."]}